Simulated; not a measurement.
{"formula": "YGaO3", "space_group": "C2/c", "property": "surface energy and band edges", "of": {"face": "(0 0 1)", "termination": "O, with O at 0.25 Å and O at 0.36 Å beneath it as cut"}, "method": {"name": "r²SCAN on a slab, with HSE06 for the band edges that are marked so", "program": "dft", "known_error": "In our tests on ten faces, ionisation energies were on average 0.4 eV off in HSE06 and 0.8 in r²SCAN, and up to 1.1 and 1.7 too low (MgO), and seven faces' affinities 0.3 and 0.4 eV off on average, and up to 0.9 and 1.2; the surface energy is untested."}, "notes": ["The cut parts groups that share a corner in the crystal, and leaves the bridging O on only one of them. Such a face may bond again in a way that wasn't found, and lie much lower.", "The band edges are the crystal's own, and leave out the face's states in the gap.", "The cut breaks 8.3 Y–O (2.23 to 2.26 Å) and 4.2 Ga–O (1.88 Å) bonds per nm², for the two new faces together.", "The slab is bare and stoichiometric. A learned potential (PET-OMat) chose its cut and starting positions, from which r²SCAN relaxed it, with its middle held. A reconstruction may have been missed.", "The remaining notes are on the crystal's structure and ground state.", "Another structure of this formula, one from the Materials Project in space group P6_3cm, lies 17 meV per atom below the crystal.", "The gap in r²SCAN is typically 20 to 30% too narrow, by our tests."], "caution": "Some of these results are doubtful; see the notes after them.", "values": {"surface_energy_J_per_m2": 1.22, "ionisation_energy_eV": 6.26, "electron_affinity_eV": 2.23, "ionisation_energy_hse06_eV": 7.0, "electron_affinity_hse06_eV": 1.91, "gap_at_face_eV": 3.58, "filled_surface_states_above_valence_top_eV": 0.26, "empty_surface_states_below_conduction_bottom_eV": 0.19, "tensile_surface_stress_averaged_over_directions_N_per_m": 2.6, "outer_atoms_move_out_from_slab_middle_A": {"O": -0.37}}, "structure": {"cell": {"a": 10.177, "b": 9.454, "c": 5.655, "beta": 101.61}, "sites": [["Y", "4e", 0, 0.0973, 0.25], ["Y", "4e", 0, 0.6925, 0.25], ["Ga", "8f", 0.2041, 0.4068, 0.2843], ["O", "8f", 0.1115, 0.1013, 0.6377], ["O", "8f", 0.1196, 0.258, 0.1169], ["O", "8f", 0.1442, 0.4416, 0.5726]], "relaxed_in": "r²SCAN", "starting_structure": "a calculated one from the Alexandria database", "slab": {"atoms": 60, "thickness_A": 16.6, "surface_cell": {"a": 6.95, "b": 6.95, "gamma": 94.2}}}, "ground_state": {"method": "r²SCAN", "program": "dft", "energy_above_hull_meV_per_atom": 55, "magnetic_order": "none"}, "notes_on_the_results": {"notes": ["Relaxing moves Ga atoms by up to 1.2 Å, so the values are of a face that has rearranged, and may no longer end as it was cut.", "The remaining notes are on the crystal's structure and ground state.", "Another structure of this formula, one built by analogy in space group Pnma, lies 24 meV per atom below the crystal."]}, "run_times": {"this_property": ["The learned potential PET-OMat, first guess at the structure, which DFT may not use (20 atoms): 10 s on 4 vCPUs (AMD EPYC).", "The learned potential PET-OMat, screening and relaxations of candidate slabs, 4 runs: from 2.7 min (at most 128 atoms, 1 face) to 15 min (at most 128 atoms, 16 faces) on 16 vCPUs (AMD EPYC), summing to 25 min.", "r²SCAN relaxation in a fixed cell, 6 runs (cell with vacuum): from 18 s (40 atoms, 9 k-points, 5 steps) to 37 s (60 atoms, 9 k-points, 6 steps) on 16 vCPUs, summing to 2.6 min.", "r²SCAN single point, 8 runs (cell with vacuum): from 8 s (40 atoms, 6 k-points) to 35 s (100 atoms, 12 k-points) on 16 vCPUs (AMD EPYC), summing to 2.4 min.", "r²SCAN single point, 4 runs: from 11 s (20 atoms, 45 k-points) to 31 s (40 atoms, 4 k-points, cell with vacuum) on 4 vCPUs, summing to 73 s.", "r²SCAN single point with band energies, 3 runs (cell with vacuum): from 31 s (60 atoms, 9 k-points, bands at 20 k-points) to 67 s (100 atoms, 12 k-points, bands at 18 k-points) on 16 vCPUs, summing to 2.7 min.", "r²SCAN single point with band energies, 2 runs (20 atoms, bands at 1 k-point): 8 s (24 k-points) and 9 s (36 k-points) on 4 vCPUs (Intel Xeon).", "HSE06 single point, 4 runs: from 13 s (20 atoms, 24 k-points) to 93 s (60 atoms, 6 k-points, cell with vacuum) on 16 vCPUs (AMD EPYC), summing to 3.0 min.", "Together these used 9.7 vCPU-hours.", "These runs were for 3 cuts of its faces together."]}}